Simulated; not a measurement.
{"formula": "CaGa4Al", "space_group": "P6/mmm", "property": "relaxed structure and formation energy", "method": {"name": "r²SCAN", "program": "dft", "known_error": "On alloys and other crystals with few anions or none in our tests, it missed measured formation enthalpies by 0.05 eV per atom and volumes by 1.5% on average. Its competing phases and elements may have used any of our builds. Put on one zero, their energies agreed within 0.13 meV per atom in nine of ten, but about one magnetic run in fifty ended in another state."}, "notes": ["A learned potential took the relaxation's first steps, and DFT finished it. No distortion of lower symmetry was looked for, except any that an order of spins or orbitals brings, so the crystal may be unstable against one.", "The hull is built from a list of measured and predicted phases of these elements, in the same method. Most of those were relaxed by a learned potential and then loosely by DFT, which in a few left the potential's cell as it was.", "The states at the Fermi level are averaged over about 0.1 eV.", "The formation energy is relative to fcc Ca, α-Ga and fcc Al.", "Our list of phases has no other structure of this formula, so none was compared."], "values": {"formation_energy_eV_per_atom": -0.249, "energy_above_hull_meV_per_atom": 103, "cohesive_energy_eV_per_atom": 3.09, "band_gap_eV": 0.0, "states_at_fermi_level_per_eV_per_atom": 0.35, "unenhanced_sommerfeld_coefficient_mJ_per_K2_per_mol_of_atoms": 0.81, "density_g_per_cm3": 5.03, "volume_Å3_per_atom": 19.02, "magnetic_order": "none", "dimensions_of_bonding": 3, "is_polar": false, "nearest_neighbours_Å": {"Ga–Ga": 2.59, "Ga–Al": 2.94, "Ca–Ga": 3.21}, "neighbours": {"Ca": "12 Ga at 3.21 Å and 2 Al at 3.27 Å", "Ga": "4 Ga (3 at 2.59 and 1 at 2.76 Å), 3 Al at 2.94 Å and 3 Ca at 3.21 Å", "Al": "12 Ga at 2.94 Å and 2 Ca at 3.27 Å"}, "lowest_mixture_of_other_formulas": [{"formula": "CaGa4", "space_group": "I4/mmm", "share_of_atoms": 0.833, "formation_energy_eV_per_atom": -0.422, "structure_is_from": "the Materials Project"}, {"formula": "Al", "share_of_atoms": 0.167}], "energy_above_that_mixture_meV_per_atom": 103}, "structure": {"cell": {"a": 4.489, "c": 6.54}, "sites": [["Ca", "1a", 0, 0, 0], ["Ga", "4h", "1/3", "2/3", 0.2891], ["Al", "1b", 0, 0, 0.5]], "relaxed_in": "r²SCAN", "before_relaxation": {"source": "a calculated one from the Alexandria database", "space_group": "P6/mmm", "cell": {"a": 4.56, "c": 6.488}, "sites": [["Ca", "1a", 0, 0, 0], ["Ga", "4h", "1/3", "2/3", 0.2841], ["Al", "1b", 0, 0, 0.5]]}}, "notes_on_the_results": {"notes": ["No moments survive from a start with parallel spins."]}, "run_times": {"relaxation_and_ground_state": ["The learned potential PET-MAD, first guess at the structure, which DFT may not use (6 atoms): 19 s on 4 vCPUs (AMD EPYC).", "r²SCAN single point, 4 runs (6 atoms): from 5 s (384 k-points, light settings) to 8 s (968 k-points) on 4 vCPUs (AMD EPYC), summing to 26 s.", "r²SCAN relaxation (6 atoms, 486 k-points, 5 steps): 10 s on 4 vCPUs (AMD EPYC).", "r²SCAN relaxation (6 atoms, 968 k-points, 5 steps): 5 s on 16 vCPUs (AMD EPYC).", "r²SCAN single point with band energies (6 atoms, 486 k-points, bands at 174 k-points): 9 s on 4 vCPUs (AMD EPYC).", "Together these used 5.6 vCPU-minutes."]}}